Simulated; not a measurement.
{"material": "amorphous SiO₂/largely crystalline HfO₂ with an oxide layer of 50% Ac and 50% Hg", "family": "dipole layers between amorphous silica and largely crystalline hafnia", "design": {"dopant": "Hg", "codopant": "Ac", "share": 50}, "added_cations_1e14_per_cm2": {"Ac": 3.63, "Hg": 3.63}, "method": "Learned potentials made this structure. NEP89 quenched the two films, and PET-MAD relaxed them, and then, with every mass set to 25 u, melted the middle of the stack at 5000 K, held it at 3200 K for 4.5 ps, cooled it to 1400 K in 9 ps and then to 100 K, and relaxed it. r²SCAN at 500 eV (PAW, Γ point, dipole correction) then relaxed it for up to 12 steps, towards 0.12 eV/Å. Atoms tagged 0 stayed where the potentials put them, and those tagged 2 moved as one body. The undoped stacks' and crystalline oxides' values were calculated beforehand in the DFT code, with the same PAW files. A threshold shift is the vacuum step of a blank, which is the same stack with a layer of HfO₂, less this stack's.", "check_against_measurements": "This method missed its check: for six elements, differences between mean shifts were 0.32 V off, where 0.25 was allowed and predicting no change gives 0.44. That supports a large change's direction, and not its size. The other quantities are unchecked. No measured shift was compared for Ac. No measured shift was compared for Hg.", "limits": "There is no silicon channel, gate metal or fixed charge, and the layer was put at the interface by hand. The potentials have no explicit long-range electrostatics. PET-MAD's energies favour large dipoles more than r²SCAN's do, so it probably exaggerates differences between layers. The slab's free faces can set its gap. The melt's height is fixed by an assumed volume for each oxide, which the added thickness mostly repeats.", "note": "This is one small glass. Its step scatters from glass to glass by 0.6 to 1.2 V, depending on the layer, so only the mean of many is a prediction. A state's shares are as the DFT code divides it among the atoms, and another division would give other shares.", "zero_of_the_shifts": "The blank only adds HfO₂ to HfO₂, which should shift nothing, yet its vacuum step lies 0.26 ± 0.05 V from that of the stack with no layer, for an unknown cause. So the zero of these shifts is unsure by about that much, and those from the blank were mostly more negative than the measured ones.", "r2SCAN": {"vacuum_step_hafnia_less_silica_eV": 0.447, "slab_gap_eV": 1.821, "highest_filled_state_shares": {"O": 0.96, "Si": 0.0, "Hf": 0.04, "Ac": 0.0, "Hg": 0.0}, "lowest_empty_state_shares": {"O": 0.53, "Si": 0.04, "Hf": 0.01, "Ac": 0.02, "Hg": 0.41}, "threshold_shift_V": -0.994, "largest_force_left_eV_per_angstrom": 0.396, "dopants": {"Ac": {"effective_coordination_number": 6.21, "oxygen_bond_angstrom": 2.573, "share_of_its_oxygens_on_Si": 0.35, "share_of_its_oxygens_on_Hf": 0.73}, "Hg": {"effective_coordination_number": 2.64, "oxygen_bond_angstrom": 2.123, "share_of_its_oxygens_on_Si": 0.55, "share_of_its_oxygens_on_Hf": 0.55}}, "Si_O_Si_bridges": 40, "oxygens_on_one_Si": 16, "O_O_bonds": 0}, "structure_from_the_learned_potentials": {"cell_angstrom": [10.5, 10.5, 30.0], "elements": "O O Si Si O O O O O Si O O O Si Si Si O O Si O Si O O Si O Si O Si O O O O O O O Si Si O Si O Si Si Si O O O Si Si O Si O O O O Si O O Si O O O O O O Si O O O O O Si O Hf O O O O Hf Hf Hf O O O O O Hf O Hf O Hf O O O O Hf Hf O O Hf O O O Hf Hf Hf O O O O Hf O O Hf O O Hf Hf O O O O O O O O Hf O Hf O O O O Hf O O O Hf Hf O Hf O O Hf O Ac O O Ac Ac O O O Hg O Ac O Hg O Hg O O Hg", "tags": "010111000101001111101011001110110110000000100001010000011011101101010011221212221111212121112222121211121222112221121122122111121112122122211212111111111111111111", "positions_angstrom": [[4.548, 9.423, 6.455], [9.83, 3.546, 9.493], [1.286, 8.733, 9.064], [0.49, 2.483, 9.916], [3.411, 6.514, 16.02], [3.463, 1.226, 10.819], [8.358, 1.677, 8.625], [8.595, 7.397, 7.918], [8.01, 4.345, 7.73], [4.342, 5.378, 10.24], [7.079, 8.586, 5.965], [10.402, 1.515, 11.044], [4.397, 6.359, 8.842], [4.321, 5.8, 7.345], [4.732, 5.682, 15.373], [2.715, 10.387, 11.401], [5.9, 9.336, 15.677], [3.532, 8.797, 19.742], [9.304, 5.777, 11.681], [0.946, 1.65, 8.607], [9.349, 7.337, 9.32], [2.76, 8.645, 8.376], [5.932, 1.414, 9.892], [1.976, 6.073, 16.695], [8.089, 6.135, 5.739], [7.242, 4.876, 6.386], [5.752, 5.388, 16.63], [4.434, 2.152, 9.899], [3.906, 9.559, 12.122], [6.336, 0.711, 5.483], [5.466, 5.988, 11.236], [2.888, 5.553, 10.997], [6.229, 2.314, 7.522], [7.892, 6.699, 15.42], [5.35, 6.759, 14.319], [0.662, 1.818, 6.996], [0.393, 9.435, 6.389], [3.767, 2.085, 8.457], [6.037, 2.273, 5.925], [2.039, 2.406, 6.42], [8.977, 3.139, 8.194], [6.831, 1.205, 8.523], [0.11, 0.723, 12.449], [0.237, 0.528, 6.09], [6.647, 10.227, 7.902], [4.456, 2.57, 5.784], [3.451, 2.866, 7.039], [8.774, 8.693, 11.869], [1.895, 8.942, 5.947], [1.787, 4.511, 11.629], [9.952, 2.892, 6.911], [6.951, 3.549, 5.413], [3.434, 4.455, 7.322], [9.718, 8.455, 5.796], [8.378, 7.651, 6.331], [1.425, 9.794, 18.32], [1.693, 3.406, 10.44], [3.227, 8.516, 6.802], [8.587, 9.288, 14.53], [0.355, 5.31, 11.87], [1.738, 0.445, 12.592], [3.613, 6.975, 6.475], [4.547, 0.717, 20.401], [4.652, 3.755, 10.194], [6.135, 9.835, 6.404], [8.915, 6.004, 10.136], [0.512, 7.299, 9.24], [8.838, 8.588, 10.241], [0.296, 9.447, 8.002], [5.799, 5.492, 6.779], [8.965, 10.278, 15.724], [1.696, 9.548, 10.425], [1.663, 0.263, 23.057], [5.498, 9.018, 22.578], [4.669, 3.349, 19.849], [0.294, 0.267, 24.53], [1.512, 7.11, 20.869], [9.5, 2.013, 24.157], [1.662, 7.264, 23.056], [9.5, 9.012, 24.16], [5.192, 1.618, 16.233], [9.015, 4.158, 16.65], [1.774, 0.425, 20.935], [10.492, 2.104, 18.222], [5.543, 7.266, 24.536], [2.166, 5.428, 19.938], [8.354, 0.263, 24.586], [7.796, 5.656, 17.088], [2.774, 2.013, 22.773], [10.181, 8.609, 17.702], [7.172, 5.492, 19.006], [2.002, 3.773, 13.029], [0.295, 7.266, 24.531], [8.354, 3.764, 24.584], [4.247, 9.012, 24.161], [6.911, 7.264, 23.062], [5.786, 9.568, 18.409], [0.247, 5.519, 22.573], [6.234, 1.972, 20.371], [8.023, 2.014, 22.774], [10.129, 8.62, 19.662], [1.256, 2.737, 15.973], [0.254, 3.892, 17.632], [1.662, 3.764, 23.056], [5.43, 9.271, 20.355], [8.354, 7.263, 24.587], [5.543, 0.265, 24.535], [8.023, 5.514, 22.773], [10.11, 1.583, 13.666], [5.737, 5.41, 20.382], [8.025, 9.013, 22.774], [5.543, 3.765, 24.536], [4.246, 5.513, 24.162], [9.172, 6.892, 17.889], [0.835, 5.382, 15.828], [4.247, 2.012, 24.163], [6.63, 0.465, 17.057], [6.533, 7.323, 20.874], [0.248, 9.018, 22.574], [5.496, 5.518, 22.579], [4.03, 6.025, 19.673], [0.294, 3.765, 24.529], [3.102, 3.764, 24.584], [8.41, 9.576, 17.154], [6.937, 3.788, 21.003], [2.992, 1.963, 20.288], [2.239, 4.944, 17.876], [6.912, 0.262, 23.063], [6.902, 0.135, 20.951], [6.846, 1.786, 18.528], [2.79, 0.244, 15.942], [3.102, 0.263, 24.585], [1.59, 9.102, 20.223], [0.247, 2.018, 22.572], [2.776, 9.014, 22.77], [1.464, 7.47, 17.334], [9.499, 5.513, 24.158], [6.911, 3.764, 23.062], [5.496, 2.019, 22.578], [6.931, 8.115, 14.558], [0.04, 10.183, 16.12], [3.101, 7.263, 24.583], [1.337, 1.031, 17.139], [2.775, 5.514, 22.772], [10.262, 3.836, 14.324], [0.164, 4.979, 19.34], [8.082, 1.12, 15.729], [3.725, 8.97, 17.147], [3.399, 2.098, 14.491], [9.819, 9.826, 12.264], [2.74, 1.849, 18.379], [5.45, 2.099, 12.814], [4.663, 7.751, 11.764], [9.116, 7.208, 12.46], [9.187, 6.481, 20.374], [4.241, 4.259, 14.86], [6.787, 3.558, 12.537], [8.467, 4.663, 12.496], [6.391, 0.33, 12.561], [7.193, 8.929, 12.381], [2.096, 3.72, 20.904], [4.849, 3.302, 17.57]]}, "structure_after_r2SCAN": {"cell_angstrom": [10.5, 10.5, 30.0], "elements": "O O Si Si O O O O O Si O O O Si Si Si O O Si O Si O O Si O Si O Si O O O O O O O Si Si O Si O Si Si Si O O O Si Si O Si O O O O Si O O Si O O O O O O Si O O O O O Si O Hf O O O O Hf Hf Hf O O O O O Hf O Hf O Hf O O O O Hf Hf O O Hf O O O Hf Hf Hf O O O O Hf O O Hf O O Hf Hf O O O O O O O O Hf O Hf O O O O Hf O O O Hf Hf O Hf O O Hf O Ac O O Ac Ac O O O Hg O Ac O Hg O Hg O O Hg", "tags": "010111000101001111101011001110110110000000100001010000011011101101010011221212221111212121112222121211121222112221121122122111121112122122211212111111111111111111", "positions_angstrom": [[4.548, 9.423, 6.455], [9.84, 3.556, 9.474], [1.286, 8.733, 9.064], [0.586, 2.594, 9.899], [3.699, 6.85, 15.741], [3.437, 1.308, 10.801], [8.358, 1.677, 8.625], [8.595, 7.397, 7.918], [8.01, 4.345, 7.73], [4.412, 5.418, 10.249], [7.079, 8.586, 5.965], [10.655, 1.778, 11.198], [4.397, 6.359, 8.842], [4.321, 5.8, 7.345], [5.116, 6.232, 15.116], [2.804, 10.4, 11.37], [6.21, 10.02, 15.663], [3.948, 9.418, 19.755], [9.391, 5.925, 11.766], [0.946, 1.65, 8.607], [9.346, 7.354, 9.333], [2.76, 8.645, 8.376], [5.924, 1.423, 9.867], [2.251, 6.541, 16.468], [8.089, 6.135, 5.739], [7.242, 4.876, 6.386], [6.105, 5.864, 16.354], [4.449, 2.196, 9.904], [4.077, 9.622, 11.966], [6.336, 0.711, 5.483], [5.612, 6.01, 11.177], [3.016, 5.656, 11.068], [6.229, 2.314, 7.522], [8.175, 7.388, 15.453], [5.688, 7.441, 14.167], [0.662, 1.818, 6.996], [0.393, 9.435, 6.389], [3.767, 2.085, 8.457], [6.037, 2.273, 5.925], [2.039, 2.406, 6.42], [8.977, 3.139, 8.194], [6.831, 1.205, 8.523], [0.309, 0.796, 12.495], [0.237, 0.528, 6.09], [6.647, 10.227, 7.902], [4.456, 2.57, 5.784], [3.451, 2.866, 7.039], [8.885, 8.878, 11.772], [1.895, 8.942, 5.947], [1.85, 4.625, 11.593], [9.952, 2.892, 6.911], [6.951, 3.549, 5.413], [3.434, 4.455, 7.322], [9.718, 8.455, 5.796], [8.378, 7.651, 6.331], [1.869, 10.255, 18.256], [1.749, 3.637, 10.285], [3.227, 8.516, 6.802], [8.884, 9.949, 14.412], [0.454, 5.463, 11.858], [1.888, 0.389, 12.623], [3.613, 6.975, 6.475], [4.998, 1.361, 20.393], [4.678, 3.801, 10.147], [6.135, 9.835, 6.404], [8.916, 6.07, 10.216], [0.512, 7.299, 9.24], [8.853, 8.676, 10.153], [0.296, 9.447, 8.002], [5.799, 5.492, 6.779], [9.447, 10.976, 15.526], [1.744, 9.575, 10.396], [2.081, 0.904, 23.03], [5.915, 9.658, 22.551], [5.105, 3.976, 19.812], [0.712, 0.908, 24.503], [1.915, 7.714, 20.804], [9.918, 2.654, 24.131], [2.08, 7.904, 23.029], [9.918, 9.652, 24.133], [5.704, 2.359, 16.139], [9.327, 4.695, 16.662], [2.186, 1.031, 20.906], [10.862, 2.653, 18.2], [5.961, 7.907, 24.509], [2.508, 6.027, 19.846], [8.772, 0.904, 24.559], [8.109, 6.21, 17.016], [3.192, 2.654, 22.747], [10.551, 9.15, 17.574], [7.437, 6.133, 18.897], [2.077, 3.812, 12.944], [0.713, 7.907, 24.504], [8.772, 4.405, 24.558], [4.665, 9.653, 24.134], [7.329, 7.904, 23.035], [6.211, 10.195, 18.377], [0.665, 6.16, 22.546], [6.703, 2.598, 20.357], [8.44, 2.654, 22.747], [10.524, 9.197, 19.548], [1.633, 3.164, 15.939], [0.608, 4.445, 17.593], [2.08, 4.404, 23.03], [5.854, 9.917, 20.326], [8.772, 7.903, 24.56], [5.961, 0.906, 24.508], [8.441, 6.155, 22.746], [10.332, 1.523, 13.822], [6.091, 6.039, 20.348], [8.443, 9.654, 22.747], [5.961, 4.406, 24.509], [4.664, 6.154, 24.135], [9.514, 7.459, 17.804], [1.11, 5.744, 15.691], [4.665, 2.653, 24.136], [7.097, 1.065, 17.011], [6.925, 7.946, 20.834], [0.666, 9.658, 22.547], [5.914, 6.159, 22.552], [4.384, 6.603, 19.601], [0.712, 4.406, 24.502], [3.52, 4.405, 24.558], [8.811, 10.209, 16.97], [7.349, 4.45, 20.969], [3.409, 2.57, 20.334], [2.555, 5.547, 17.766], [7.33, 0.903, 23.036], [7.343, 0.763, 20.933], [7.292, 2.348, 18.514], [3.274, 0.793, 16.051], [3.52, 0.904, 24.558], [1.972, 9.699, 20.192], [0.665, 2.659, 22.545], [3.194, 9.654, 22.743], [1.776, 8.001, 17.0], [9.917, 6.154, 24.132], [7.329, 4.405, 23.035], [5.914, 2.66, 22.551], [7.259, 8.791, 14.572], [0.479, 10.735, 16.068], [3.519, 7.904, 24.557], [1.747, 1.558, 17.196], [3.192, 6.154, 22.745], [10.356, 3.897, 14.383], [0.524, 5.536, 19.292], [8.584, 1.841, 15.703], [4.122, 9.396, 17.156], [3.776, 2.524, 14.484], [9.972, 9.992, 12.046], [3.088, 2.454, 18.444], [5.589, 2.358, 12.691], [4.882, 7.818, 11.767], [9.248, 7.428, 12.416], [9.535, 7.096, 20.313], [4.803, 4.893, 14.236], [6.488, 4.412, 12.923], [8.597, 4.849, 12.656], [6.578, 0.668, 12.503], [7.369, 9.242, 12.345], [2.538, 4.364, 20.876], [5.233, 3.736, 17.648]]}, "run_times": ["melt and quench of 2 cells with the learned potential PET-MAD, 64 runs (162 atoms): 2,187 to 12,971 s each on 4 vCPUs (AMD EPYC, Intel Xeon).", "r²SCAN relaxation, 117 runs (162 atoms): 395 to 4,771 s each on 16 vCPUs (AMD EPYC, Intel Xeon).", "HSE06 single point (162 atoms): 1,364 s on 16 vCPUs (AMD EPYC)."]}